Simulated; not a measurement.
{"formula": "Y2O3", "space_group": "P2_1/m", "property": "spin–orbit splittings at the band edges", "method": {"name": "r²SCAN with spin–orbit coupling", "program": "dft", "known_error": "In our tests on 11 semiconductors with no atom heavier than tellurium, r²SCAN's split-off energies were typically 5% under the measured ones (in Carrier and Wei, arXiv:cond-mat/0403409), while its gaps are usually too narrow, and its spin splittings have had only one test against measurement (Sakano et al., arXiv:1205.3005)."}, "notes": ["The bands, and so the gap, were made self-consistent with spin–orbit coupling, with no atom moved.", "The crystal has an inversion, which with time reversal keeps every level twofold, so no band's spins are split.", "The remaining notes are on the crystal's structure and ground state.", "The gap in r²SCAN is typically 20 to 30% too narrow, by our tests."], "caution": "The crystal's structure or ground state is in some doubt; see the notes after the results.", "structure": {"cell": {"a": 9.1, "b": 3.384, "c": 9.279, "beta": 106.45}, "sites": [["Y", "2e", 0.0488, 0.25, 0.1845], ["Y", "2e", 0.1666, 0.25, 0.5859], ["Y", "2e", 0.4385, 0.25, 0.3283], ["Y", "2e", 0.6809, 0.25, 0.0134], ["O", "2e", 0.1063, 0.25, 0.9535], ["O", "2e", 0.4065, 0.25, 0.5671], ["O", "2e", 0.4634, 0.25, 0.1004], ["O", "2e", 0.7372, 0.25, 0.7796], ["O", "2e", 0.8087, 0.25, 0.2566], ["O", "2e", 0.9216, 0.25, 0.597]], "relaxed_in": "r²SCAN", "starting_structure": "a calculated one from the Materials Project"}, "values": {"r²SCAN_gap_without_the_coupling_eV": 3.34, "r²SCAN_gap_with_the_coupling_eV": 3.34, "valence_top_at": "Γ", "conduction_bottom_at": "Γ", "valence_spin_splitting_meV": 0, "valence_spin_splitting_coefficient_α_eV_Å": 0, "conduction_spin_splitting_meV": 0, "conduction_spin_splitting_coefficient_α_eV_Å": 0}, "measured": ["Measured on Y2O3 (cubic, Ia-3): band gap 5.6 eV.", "Measured on Y2O3 (Ia-3): band gap 5.5 eV.", "Measured on Y2O3 (Ia-3): optical gap 5.61 eV (polycrystal, Tauc analysis of the UV absorption edge)."], "ground_state": {"method": "r²SCAN", "program": "dft", "energy_above_hull_meV_per_atom": 78, "magnetic_order": "none"}, "notes_on_the_results": {"notes": ["Without the coupling, neither edge is a threefold level that lies clear of the other bands, so no split-off energy is given.", "The remaining notes are on the crystal's structure and ground state.", "The crystal lies 78 meV per atom above another structure of this formula, a measured one (COD 1513300) in space group Ia-3."]}, "run_times": {"this_property": ["r²SCAN+SOC single point with band energies (20 atoms, 36 k-points, with a search for the band edges over many further k-points): 19 s on 16 vCPUs (AMD EPYC)."]}}